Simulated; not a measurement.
{"formula": "TaNi2Pt5", "space_group": "Pbam", "property": "orbital make-up of the electronic states", "method": {"name": "r²SCAN, with Löwdin's projections of the states", "program": "our DFT code", "known_error": "In our tests on 61 crystals, our DFT code and VASP agreed within 0.05 eV on a centre and 1 point on a share nine times in ten, but another choice of orbitals often changes a share by 10 to 60% of itself, and typically moves a centre by 0.1 eV, or by 0.3 for an early metal's d and 0.7 for a metal's p."}, "notes": ["Our DFT code projects the states on free atoms' orbitals, made orthogonal by Löwdin's method, and our own script averages over energy, so counts and shares are approximate.", "A shell's centre is the mean energy of the middle 80% of its filled states, over all its element's atoms, and its marks are the means around their 10% and 90% points. Its count includes its share of the bonds, so a formally empty shell has one too.", "Energies are from the Fermi level, and states are counted down to −12 eV, or −17 for Ta 5d. A shell may have gaps between its marks, so its centre is a mean and needn't be a level. Weight in a distant band can pull a mark far out, and the centre too.", "Densities of states are of both spins, and are converged to about 5%, except beside narrow peaks and in dips. Those at the Fermi level are averaged over about 0.1 eV, so beside a steep edge they take in its tail.", "The rest of the states lies in shells that aren't named, such as most elements' outer s, or in no orbital, as between the atoms. Most metals' empty p shells aren't projected on, so their neighbours' counts and shares take in part of that weight.", "These states are calculated without spin–orbit coupling, which would split Pt 5d and Ta 5d.", "The remaining notes are on the crystal's structure and ground state.", "r²SCAN can give a metal moments that are too large, or that the real one lacks, and can choose the wrong order."], "structure": {"cell": {"a": 5.46, "b": 10.981, "c": 3.85}, "sites": [["Ta", "2a", 0, 0, 0], ["Ni", "4h", 0.2453, 0.3761, 0.5], ["Pt", "2c", 0, 0.5, 0], ["Pt", "4g", 0.0124, 0.7588, 0], ["Pt", "4h", 0.2456, 0.1196, 0.5]], "relaxed_in": "r²SCAN", "starting_structure": "a calculated one from the Alexandria database"}, "values": {"filled_shells": {"Ta 5d": {"electrons_per_atom": 3.8, "centre_eV": -3.98, "lower_mark_eV": -6.5, "upper_mark_eV": -1.1}, "Ni 3d": {"electrons_per_atom": 8.8, "centre_eV": -1.75, "lower_mark_eV": -3.9, "upper_mark_eV": -0.5}, "Pt 5d": {"electrons_per_atom": 8.9, "centre_eV": -3.8, "lower_mark_eV": -6.2, "upper_mark_eV": -1.1}}, "states_at_the_fermi_level_per_eV_per_atom": 0.69, "mean_states_per_eV_per_atom_in_ranges_from_the_fermi_level": {"−1.5 to 0 eV": 1.3, "−0.3 to 0 eV": 0.73, "0 to 0.3 eV": 0.57, "0 to 1.5 eV": 0.56}, "shares_at_the_fermi_level_percent": {"Pt 5d": 49, "Ni 3d": 36, "Ta 5d": 6, "the rest": 9}, "states_at_the_fermi_level_per_eV_per_atom_of_its_element": {"Ta 5d": 0.34, "Ni 3d": 0.99, "Pt 5d": 0.54}}, "ground_state": {"method": "r²SCAN", "program": "our DFT code", "energy_above_hull_meV_per_atom": 58, "magnetic_order": "antiferromagnetic"}, "notes_on_the_results": {"notes": ["Within 1.5 eV of the Fermi level the density of states, per eV and atom and averaged over about 0.1 eV, is highest (1.63) at the lower end of that range. Within 1.5 eV of the Fermi level it is lowest (0.44) at +1.15 eV."]}, "run_times": {"this_property": ["Our DFT code, r²SCAN single point with density of states (32 atoms, 140 k-points, 648-point k-mesh for the density of states, spin-polarised): 5.5 min on 16 vCPUs (Intel Xeon)."]}}